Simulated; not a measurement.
{"series": "On amorphous HfOF₂, a reagent hands one Cl to one Hf atom, and leaves with one of the surface's halogen atoms", "what_changes": "the reagent", "about": "These values are gathered from the members' own records, and the series may have further members that aren't given here. A pair of members is compared in the methods that have both. The methods disagree on it if two put it in opposite orders, each by more than any stated margin, and it's otherwise too close to tell if one is within that margin. Signs are counted likewise. A percentage is null where the mean size is within the margin. Agreement between methods doesn't show that they're right.", "quantities": [{"quantity": "the barrier from the lowest earlier minimum on the surface to the saddle, in eV", "methods_and_checks": ["A model of a step in thermal atomic layer etching. Materials and reagents are varied systematically, so this pair needn't be a known or workable etch. A star marks what is bound to the surface. Each gas is the one written molecule, though some would condense or form dimers, as those of Al and Ga do strongly. Plane-wave PAW DFT on slabs in the DFT code, with no zero-point terms. A learned potential proposed the structures, r²SCAN+rVV10 converged them, and any other method is a single point on those. This sort missed our check against the temperatures at which chlorosilanes begin to exchange Cl for F on fluoride powders, which tests only an order. Over 14 cases, the path's highest point over the free reagent in r²SCAN+rVV10 put 16 of 22 like pairs (73%) in the measured order, where the mark was 75% and chance gives 50%. No other reagent or sort of surface was tested. Si(CH₃)₄, which doesn't react, lay above SiCl₄ on 5 of the 5 fluorides that have both values, where the mark was 5 of 6. No single step's measured barrier was found. RPBE has no dispersion term, so can put a state that dispersion binds, as it does a large adsorbed molecule, far too high. The methods' agreement is therefore also counted without it. A search with twice the effort and another seed led DFT to a highest saddle or a product over 0.1 eV lower in 8 of 28 repeated cases (by up to 1.19 eV), and to another sort of outcome in 3. On bare oxides alone, it found a lower one in 4 of 7. "], "members": [{"member": "AlCl(CH₃)₂", "note": "F* + AlCl(CH₃)₂ → Cl* + AlF(CH₃)₂. Al goes to a terminal F of the same Hf atom. The Al–F bond is already made at the path's start, and its forming may have a barrier. In r²SCAN+rVV10 this path's own products lie 1.4 eV above the saddle. No path was converged up to one of its minima, so a higher saddle may lie there. Its starting surface lies 0.2 eV above its lowest form. Its own record lists a doubt. It counts from the gas bound at another site. Its saddle is very loose, or another motion's.", "r²SCAN+rVV10": 0.64, "HSE06-D3(BJ)": 0.71, "rev-vdW-DF2": 0.57, "RPBE": 0.26, "ωB97M-V": 0.65}, {"member": "BCl₃", "note": "F* + BCl₃ → Cl* + BFCl₂. B goes to a terminal F of the same Hf atom. In r²SCAN+rVV10 another proposed path, which wasn't followed, has a saddle 0.4 eV lower. Its starting surface lies 0.2 eV above its lowest form. Its own record lists a doubt. It counts from the gas bound at another site.", "r²SCAN+rVV10": 0.54, "HSE06-D3(BJ)": 0.6, "rev-vdW-DF2": 0.42, "RPBE": -0.02, "ωB97M-V": 0.55}, {"member": "HCl", "note": "F* + HCl → Cl* + HF. H goes to a terminal F of the same Hf atom. In r²SCAN+rVV10 this path's own products lie 0.2 eV above the saddle. Its starting surface lies 0.2 eV above its lowest form. Its own record lists a doubt. It counts from the gas bound at another site.", "r²SCAN+rVV10": 0.64, "HSE06-D3(BJ)": 0.68, "rev-vdW-DF2": 0.64, "RPBE": 0.57, "ωB97M-V": 0.72}, {"member": "SiCl₂(CH₃)₂", "note": "F* + SiCl₂(CH₃)₂ → Cl* + SiFCl(CH₃)₂. Si goes to a terminal F of the same Hf atom. Its starting surface lies 0.2 eV above its lowest form. Its own record lists a doubt. It counts from the gas bound at another site.", "r²SCAN+rVV10": 0.98, "HSE06-D3(BJ)": 1.06, "rev-vdW-DF2": 0.94, "RPBE": 0.9, "ωB97M-V": 0.99}, {"member": "SiCl₄", "note": "F* + SiCl₄ → Cl* + SiFCl₃. Si goes to a bridging F of the same Hf atom. The path starts after a move of one of the surface's F, whose barrier is unknown. Its starting surface lies 0.2 eV above its lowest form. Its own record lists a doubt.", "r²SCAN+rVV10": 1.09, "HSE06-D3(BJ)": 0.98, "rev-vdW-DF2": 0.93, "RPBE": 0.75, "ωB97M-V": 1.07}, {"member": "SiHCl(CH₃)₂", "note": "F* + SiHCl(CH₃)₂ → Cl* + SiHF(CH₃)₂. Si goes to a terminal F of the same Hf atom. No path was converged up to one of its minima, so a higher saddle may lie there. Its starting surface lies 0.2 eV above its lowest form. Its own record lists a doubt. It counts from the gas bound at another site.", "r²SCAN+rVV10": 1.03, "HSE06-D3(BJ)": 1.06, "rev-vdW-DF2": 0.9, "RPBE": 0.49, "ωB97M-V": 1.04}], "agreement": {"margin": 0.03, "all methods but RPBE": {"on_each_member's_sign": {"agree": 6, "disagree": 0}, "on_each_pair's_order": {"agree": 11, "disagree": 3, "too_close_to_tell": 1}}, "all methods": {"on_each_member's_sign": {"agree": 5, "disagree": 0, "too_close_to_tell": 1}, "on_each_pair's_order": {"agree": 10, "disagree": 4, "too_close_to_tell": 1}}, "HSE06-D3(BJ) against r²SCAN+rVV10": {"on_each_member's_sign": {"agree": 6, "disagree": 0}, "on_each_pair's_order": {"agree": 11, "disagree": 2, "too_close_to_tell": 2}, "mean_difference": 0.0283, "mean_absolute_difference_as_percent_of_the_mean_size": 7.9, "mean_absolute_difference_in_changes_between_members_as_percent_of_their_mean_size": 25.6}, "rev-vdW-DF2 against r²SCAN+rVV10": {"on_each_member's_sign": {"agree": 6, "disagree": 0}, "on_each_pair's_order": {"agree": 11, "disagree": 1, "too_close_to_tell": 3}, "mean_difference": -0.0867, "mean_absolute_difference_as_percent_of_the_mean_size": 10.6, "mean_absolute_difference_in_changes_between_members_as_percent_of_their_mean_size": 26.3}, "ωB97M-V against r²SCAN+rVV10": {"on_each_member's_sign": {"agree": 6, "disagree": 0}, "on_each_pair's_order": {"agree": 13, "disagree": 0, "too_close_to_tell": 2}, "mean_difference": 0.0167, "mean_absolute_difference_as_percent_of_the_mean_size": 2.8, "mean_absolute_difference_in_changes_between_members_as_percent_of_their_mean_size": 11.7}, "RPBE against r²SCAN+rVV10": {"on_each_member's_sign": {"agree": 5, "disagree": 0, "too_close_to_tell": 1}, "on_each_pair's_order": {"agree": 11, "disagree": 3, "too_close_to_tell": 1}, "mean_difference": -0.328, "mean_absolute_difference_as_percent_of_the_mean_size": 40.0, "mean_absolute_difference_in_changes_between_members_as_percent_of_their_mean_size": 90.8}}}, {"quantity": "the largest rise on the whole way from the reactants to the products, any desorption included, in eV", "methods_and_checks": ["A model of a step in thermal atomic layer etching. Materials and reagents are varied systematically, so this pair needn't be a known or workable etch. A star marks what is bound to the surface. Each gas is the one written molecule, though some would condense or form dimers, as those of Al and Ga do strongly. Plane-wave PAW DFT on slabs in the DFT code, with no zero-point terms. A learned potential proposed the structures, r²SCAN+rVV10 converged them, and any other method is a single point on those. This sort missed our check against the temperatures at which chlorosilanes begin to exchange Cl for F on fluoride powders, which tests only an order. Over 14 cases, the path's highest point over the free reagent in r²SCAN+rVV10 put 16 of 22 like pairs (73%) in the measured order, where the mark was 75% and chance gives 50%. No other reagent or sort of surface was tested. Si(CH₃)₄, which doesn't react, lay above SiCl₄ on 5 of the 5 fluorides that have both values, where the mark was 5 of 6. No single step's measured barrier was found. RPBE has no dispersion term, so can put a state that dispersion binds, as it does a large adsorbed molecule, far too high. The methods' agreement is therefore also counted without it. A search with twice the effort and another seed led DFT to a highest saddle or a product over 0.1 eV lower in 8 of 28 repeated cases (by up to 1.19 eV), and to another sort of outcome in 3. On bare oxides alone, it found a lower one in 4 of 7. "], "members": [{"member": "AlCl(CH₃)₂", "note": "F* + AlCl(CH₃)₂ → Cl* + AlF(CH₃)₂. Al goes to a terminal F of the same Hf atom. The Al–F bond is already made at the path's start, and its forming may have a barrier. In r²SCAN+rVV10 this path's own products lie 1.4 eV above the saddle. No path was converged up to one of its minima, so a higher saddle may lie there. Its starting surface lies 0.2 eV above its lowest form. In r²SCAN+rVV10 it is the leaving molecule's desorption (with any later settling of the surface), after the exchange, from the most strongly bound state that was found, into which no path was calculated. Along the path alone it's 2.06 eV. Its own record lists a doubt.", "r²SCAN+rVV10": 2.22, "HSE06-D3(BJ)": 2.07, "rev-vdW-DF2": 1.75, "RPBE": 0.76, "ωB97M-V": 2.19}, {"member": "BCl₃", "note": "F* + BCl₃ → Cl* + BFCl₂. B goes to a terminal F of the same Hf atom. In r²SCAN+rVV10 another proposed path, which wasn't followed, has a saddle 0.4 eV lower. Its starting surface lies 0.2 eV above its lowest form. In r²SCAN+rVV10 it is the leaving molecule's desorption (with any later settling of the surface), after the exchange, from the most strongly bound state that a separate search found, into which no path was calculated. Along the path alone it's 0.54 eV. Its own record lists a doubt.", "r²SCAN+rVV10": 1.05, "HSE06-D3(BJ)": 0.99, "rev-vdW-DF2": 0.76, "RPBE": 0.64, "ωB97M-V": 1.04}, {"member": "HCl", "note": "F* + HCl → Cl* + HF. H goes to a terminal F of the same Hf atom. In r²SCAN+rVV10 this path's own products lie 0.2 eV above the saddle. Its starting surface lies 0.2 eV above its lowest form. Its own record lists a doubt. It counts from the gas bound at another site.", "r²SCAN+rVV10": 0.84, "HSE06-D3(BJ)": 0.7, "rev-vdW-DF2": 0.75, "RPBE": 0.57, "ωB97M-V": 0.76}, {"member": "SiCl₂(CH₃)₂", "note": "F* + SiCl₂(CH₃)₂ → Cl* + SiFCl(CH₃)₂. Si goes to a terminal F of the same Hf atom. Its starting surface lies 0.2 eV above its lowest form. In r²SCAN+rVV10 it is the leaving molecule's desorption (with any later settling of the surface), after the exchange, from the most strongly bound state that a separate search found, into which no path was calculated. Along the path alone it's 0.98 eV. Its own record lists a doubt.", "r²SCAN+rVV10": 1.21, "HSE06-D3(BJ)": 1.19, "rev-vdW-DF2": 0.94, "RPBE": 1.03, "ωB97M-V": 1.23}, {"member": "SiCl₄", "note": "F* + SiCl₄ → Cl* + SiFCl₃. Si goes to a bridging F of the same Hf atom. The path starts after a move of one of the surface's F, whose barrier is unknown. Its starting surface lies 0.2 eV above its lowest form. Its own record lists a doubt.", "r²SCAN+rVV10": 1.09, "HSE06-D3(BJ)": 0.98, "rev-vdW-DF2": 0.93, "RPBE": 1.45, "ωB97M-V": 1.07}, {"member": "SiHCl(CH₃)₂", "note": "F* + SiHCl(CH₃)₂ → Cl* + SiHF(CH₃)₂. Si goes to a terminal F of the same Hf atom. No path was converged up to one of its minima, so a higher saddle may lie there. Its starting surface lies 0.2 eV above its lowest form. In r²SCAN+rVV10 it is the leaving molecule's desorption (with any later settling of the surface), after the exchange, from the most strongly bound state that a separate search found, into which no path was calculated. Along the path alone it's 1.03 eV. Its own record lists a doubt.", "r²SCAN+rVV10": 1.28, "HSE06-D3(BJ)": 1.25, "rev-vdW-DF2": 1.03, "RPBE": 0.89, "ωB97M-V": 1.3}], "agreement": {"margin": 0.03, "all methods but RPBE": {"on_each_member's_sign": {"agree": 6, "disagree": 0}, "on_each_pair's_order": {"agree": 12, "disagree": 0, "too_close_to_tell": 3}}, "all methods": {"on_each_member's_sign": {"agree": 6, "disagree": 0}, "on_each_pair's_order": {"agree": 7, "disagree": 6, "too_close_to_tell": 2}}, "HSE06-D3(BJ) against r²SCAN+rVV10": {"on_each_member's_sign": {"agree": 6, "disagree": 0}, "on_each_pair's_order": {"agree": 14, "disagree": 0, "too_close_to_tell": 1}, "mean_difference": -0.085, "mean_absolute_difference_as_percent_of_the_mean_size": 6.6, "mean_absolute_difference_in_changes_between_members_as_percent_of_their_mean_size": 13.4}, "rev-vdW-DF2 against r²SCAN+rVV10": {"on_each_member's_sign": {"agree": 6, "disagree": 0}, "on_each_pair's_order": {"agree": 13, "disagree": 0, "too_close_to_tell": 2}, "mean_difference": -0.255, "mean_absolute_difference_as_percent_of_the_mean_size": 19.9, "mean_absolute_difference_in_changes_between_members_as_percent_of_their_mean_size": 30.0}, "ωB97M-V against r²SCAN+rVV10": {"on_each_member's_sign": {"agree": 6, "disagree": 0}, "on_each_pair's_order": {"agree": 14, "disagree": 0, "too_close_to_tell": 1}, "mean_difference": -0.0167, "mean_absolute_difference_as_percent_of_the_mean_size": 2.3, "mean_absolute_difference_in_changes_between_members_as_percent_of_their_mean_size": 8.6}, "RPBE against r²SCAN+rVV10": {"on_each_member's_sign": {"agree": 6, "disagree": 0}, "on_each_pair's_order": {"agree": 9, "disagree": 6}, "mean_difference": -0.392, "mean_absolute_difference_as_percent_of_the_mean_size": 39.9, "mean_absolute_difference_in_changes_between_members_as_percent_of_their_mean_size": 128.5}}}, {"quantity": "the saddle's energy from the gas, in eV", "methods_and_checks": ["A model of a step in thermal atomic layer etching. Materials and reagents are varied systematically, so this pair needn't be a known or workable etch. A star marks what is bound to the surface. Each gas is the one written molecule, though some would condense or form dimers, as those of Al and Ga do strongly. Plane-wave PAW DFT on slabs in the DFT code, with no zero-point terms. A learned potential proposed the structures, r²SCAN+rVV10 converged them, and any other method is a single point on those. This sort missed our check against the temperatures at which chlorosilanes begin to exchange Cl for F on fluoride powders, which tests only an order. Over 14 cases, the path's highest point over the free reagent in r²SCAN+rVV10 put 16 of 22 like pairs (73%) in the measured order, where the mark was 75% and chance gives 50%. No other reagent or sort of surface was tested. Si(CH₃)₄, which doesn't react, lay above SiCl₄ on 5 of the 5 fluorides that have both values, where the mark was 5 of 6. No single step's measured barrier was found. RPBE has no dispersion term, so can put a state that dispersion binds, as it does a large adsorbed molecule, far too high. The methods' agreement is therefore also counted without it. A search with twice the effort and another seed led DFT to a highest saddle or a product over 0.1 eV lower in 8 of 28 repeated cases (by up to 1.19 eV), and to another sort of outcome in 3. On bare oxides alone, it found a lower one in 4 of 7. "], "members": [{"member": "AlCl(CH₃)₂", "note": "F* + AlCl(CH₃)₂ → Cl* + AlF(CH₃)₂. Al goes to a terminal F of the same Hf atom. The Al–F bond is already made at the path's start, and its forming may have a barrier. In r²SCAN+rVV10 this path's own products lie 1.4 eV above the saddle. No path was converged up to one of its minima, so a higher saddle may lie there. Its starting surface lies 0.2 eV above its lowest form. Its own record lists a doubt. Its saddle is very loose, or another motion's.", "r²SCAN+rVV10": -1.37, "HSE06-D3(BJ)": -1.29, "rev-vdW-DF2": -1.07, "RPBE": -0.2, "ωB97M-V": -1.37}, {"member": "BCl₃", "note": "F* + BCl₃ → Cl* + BFCl₂. B goes to a terminal F of the same Hf atom. In r²SCAN+rVV10 another proposed path, which wasn't followed, has a saddle 0.4 eV lower. Its starting surface lies 0.2 eV above its lowest form. Its own record lists a doubt.", "r²SCAN+rVV10": -0.15, "HSE06-D3(BJ)": -0.11, "rev-vdW-DF2": -0.01, "RPBE": 0.62, "ωB97M-V": -0.17}, {"member": "HCl", "note": "F* + HCl → Cl* + HF. H goes to a terminal F of the same Hf atom. In r²SCAN+rVV10 this path's own products lie 0.2 eV above the saddle. Its starting surface lies 0.2 eV above its lowest form. Its own record lists a doubt.", "r²SCAN+rVV10": 0.07, "HSE06-D3(BJ)": 0.15, "rev-vdW-DF2": 0.16, "RPBE": 0.51, "ωB97M-V": 0.21}, {"member": "SiCl₂(CH₃)₂", "note": "F* + SiCl₂(CH₃)₂ → Cl* + SiFCl(CH₃)₂. Si goes to a terminal F of the same Hf atom. Its starting surface lies 0.2 eV above its lowest form. Its own record lists a doubt.", "r²SCAN+rVV10": 0.12, "HSE06-D3(BJ)": 0.15, "rev-vdW-DF2": 0.24, "RPBE": 1.03, "ωB97M-V": 0.09}, {"member": "SiCl₄", "note": "F* + SiCl₄ → Cl* + SiFCl₃. Si goes to a bridging F of the same Hf atom. The path starts after a move of one of the surface's F, whose barrier is unknown. Its starting surface lies 0.2 eV above its lowest form. Its own record lists a doubt.", "r²SCAN+rVV10": 0.38, "HSE06-D3(BJ)": 0.3, "rev-vdW-DF2": 0.51, "RPBE": 1.45, "ωB97M-V": 0.36}, {"member": "SiHCl(CH₃)₂", "note": "F* + SiHCl(CH₃)₂ → Cl* + SiHF(CH₃)₂. Si goes to a terminal F of the same Hf atom. No path was converged up to one of its minima, so a higher saddle may lie there. Its starting surface lies 0.2 eV above its lowest form. Its own record lists a doubt.", "r²SCAN+rVV10": 0.04, "HSE06-D3(BJ)": 0.07, "rev-vdW-DF2": 0.16, "RPBE": 0.89, "ωB97M-V": 0.02}], "agreement": {"margin": 0.03, "all methods but RPBE": {"on_each_member's_sign": {"agree": 4, "disagree": 0, "too_close_to_tell": 2}, "on_each_pair's_order": {"agree": 13, "disagree": 1, "too_close_to_tell": 1}}, "all methods": {"on_each_member's_sign": {"agree": 4, "disagree": 1, "too_close_to_tell": 1}, "on_each_pair's_order": {"agree": 12, "disagree": 3}}, "HSE06-D3(BJ) against r²SCAN+rVV10": {"on_each_member's_sign": {"agree": 6, "disagree": 0}, "on_each_pair's_order": {"agree": 13, "disagree": 0, "too_close_to_tell": 2}, "mean_difference": 0.03, "mean_absolute_difference_as_percent_of_the_mean_size": 16.0, "mean_absolute_difference_in_changes_between_members_as_percent_of_their_mean_size": 10.0}, "rev-vdW-DF2 against r²SCAN+rVV10": {"on_each_member's_sign": {"agree": 5, "disagree": 0, "too_close_to_tell": 1}, "on_each_pair's_order": {"agree": 14, "disagree": 0, "too_close_to_tell": 1}, "mean_difference": 0.15, "mean_absolute_difference_as_percent_of_the_mean_size": 42.3, "mean_absolute_difference_in_changes_between_members_as_percent_of_their_mean_size": 11.7}, "ωB97M-V against r²SCAN+rVV10": {"on_each_member's_sign": {"agree": 5, "disagree": 0, "too_close_to_tell": 1}, "on_each_pair's_order": {"agree": 13, "disagree": 1, "too_close_to_tell": 1}, "mean_difference": 0.00833, "mean_absolute_difference_as_percent_of_the_mean_size": 10.8, "mean_absolute_difference_in_changes_between_members_as_percent_of_their_mean_size": 9.5}, "RPBE against r²SCAN+rVV10": {"on_each_member's_sign": {"agree": 5, "disagree": 1}, "on_each_pair's_order": {"agree": 13, "disagree": 1, "too_close_to_tell": 1}, "mean_difference": 0.868, "mean_absolute_difference_as_percent_of_the_mean_size": 244.6, "mean_absolute_difference_in_changes_between_members_as_percent_of_their_mean_size": 48.1}}}, {"quantity": "the adsorption energy, in eV", "methods_and_checks": ["A model of a step in thermal atomic layer etching. Materials and reagents are varied systematically, so this pair needn't be a known or workable etch. A star marks what is bound to the surface. Each gas is the one written molecule, though some would condense or form dimers, as those of Al and Ga do strongly. Plane-wave PAW DFT on slabs in the DFT code, with no zero-point terms. A learned potential proposed the structures, r²SCAN+rVV10 converged them, and any other method is a single point on those. This sort missed our check against the temperatures at which chlorosilanes begin to exchange Cl for F on fluoride powders, which tests only an order. Over 14 cases, the path's highest point over the free reagent in r²SCAN+rVV10 put 16 of 22 like pairs (73%) in the measured order, where the mark was 75% and chance gives 50%. No other reagent or sort of surface was tested. Si(CH₃)₄, which doesn't react, lay above SiCl₄ on 5 of the 5 fluorides that have both values, where the mark was 5 of 6. No single step's measured barrier was found. RPBE has no dispersion term, so can put a state that dispersion binds, as it does a large adsorbed molecule, far too high. The methods' agreement is therefore also counted without it. A search with twice the effort and another seed led DFT to a highest saddle or a product over 0.1 eV lower in 8 of 28 repeated cases (by up to 1.19 eV), and to another sort of outcome in 3. On bare oxides alone, it found a lower one in 4 of 7. "], "members": [{"member": "AlCl(CH₃)₂", "note": "F* + AlCl(CH₃)₂ → Cl* + AlF(CH₃)₂. The gas is bound as an adduct, by its Al to the surface's F. Its starting surface lies 0.2 eV above its lowest form. Its own record lists a doubt.", "r²SCAN+rVV10": -2.01, "HSE06-D3(BJ)": -2.0, "rev-vdW-DF2": -1.64, "RPBE": -0.46, "ωB97M-V": -2.02}, {"member": "BCl₃", "note": "F* + BCl₃ → Cl* + BFCl₂. The gas is bound as an adduct, by its B to the surface's F. Its starting surface lies 0.2 eV above its lowest form. Its own record lists a doubt.", "r²SCAN+rVV10": -0.69, "HSE06-D3(BJ)": -0.7, "rev-vdW-DF2": -0.42, "RPBE": 0.64, "ωB97M-V": -0.72}, {"member": "HCl", "note": "F* + HCl → Cl* + HF. Its starting surface lies 0.2 eV above its lowest form. Its own record lists a doubt.", "r²SCAN+rVV10": -0.58, "HSE06-D3(BJ)": -0.53, "rev-vdW-DF2": -0.48, "RPBE": -0.06, "ωB97M-V": -0.51}, {"member": "SiCl₂(CH₃)₂", "note": "F* + SiCl₂(CH₃)₂ → Cl* + SiFCl(CH₃)₂. Its starting surface lies 0.2 eV above its lowest form. Its own record lists a doubt.", "r²SCAN+rVV10": -0.86, "HSE06-D3(BJ)": -0.92, "rev-vdW-DF2": -0.7, "RPBE": 0.13, "ωB97M-V": -0.9}, {"member": "SiCl₄", "note": "F* + SiCl₄ → Cl* + SiFCl₃. Its starting surface lies 0.2 eV above its lowest form. Its own record lists a doubt.", "r²SCAN+rVV10": -0.71, "HSE06-D3(BJ)": -0.68, "rev-vdW-DF2": -0.43, "RPBE": 0.7, "ωB97M-V": -0.71}, {"member": "SiHCl(CH₃)₂", "note": "F* + SiHCl(CH₃)₂ → Cl* + SiHF(CH₃)₂. Its starting surface lies 0.2 eV above its lowest form. Its own record lists a doubt.", "r²SCAN+rVV10": -1.0, "HSE06-D3(BJ)": -0.99, "rev-vdW-DF2": -0.74, "RPBE": 0.41, "ωB97M-V": -1.02}], "agreement": {"margin": 0.03, "all methods but RPBE": {"on_each_member's_sign": {"agree": 6, "disagree": 0}, "on_each_pair's_order": {"agree": 12, "disagree": 2, "too_close_to_tell": 1}}, "all methods": {"on_each_member's_sign": {"agree": 2, "disagree": 4}, "on_each_pair's_order": {"agree": 9, "disagree": 5, "too_close_to_tell": 1}}, "HSE06-D3(BJ) against r²SCAN+rVV10": {"on_each_member's_sign": {"agree": 6, "disagree": 0}, "on_each_pair's_order": {"agree": 14, "disagree": 0, "too_close_to_tell": 1}, "mean_difference": 0.005, "mean_absolute_difference_as_percent_of_the_mean_size": 2.9, "mean_absolute_difference_in_changes_between_members_as_percent_of_their_mean_size": 8.1}, "rev-vdW-DF2 against r²SCAN+rVV10": {"on_each_member's_sign": {"agree": 6, "disagree": 0}, "on_each_pair's_order": {"agree": 12, "disagree": 2, "too_close_to_tell": 1}, "mean_difference": 0.24, "mean_absolute_difference_as_percent_of_the_mean_size": 24.6, "mean_absolute_difference_in_changes_between_members_as_percent_of_their_mean_size": 20.9}, "ωB97M-V against r²SCAN+rVV10": {"on_each_member's_sign": {"agree": 6, "disagree": 0}, "on_each_pair's_order": {"agree": 14, "disagree": 0, "too_close_to_tell": 1}, "mean_difference": -0.005, "mean_absolute_difference_as_percent_of_the_mean_size": 2.9, "mean_absolute_difference_in_changes_between_members_as_percent_of_their_mean_size": 7.9}, "RPBE against r²SCAN+rVV10": {"on_each_member's_sign": {"agree": 2, "disagree": 4}, "on_each_pair's_order": {"agree": 9, "disagree": 5, "too_close_to_tell": 1}, "mean_difference": 1.2, "mean_absolute_difference_as_percent_of_the_mean_size": 123.2, "mean_absolute_difference_in_changes_between_members_as_percent_of_their_mean_size": 78.9}}}, {"quantity": "the reaction energy, in eV", "methods_and_checks": ["A model of a step in thermal atomic layer etching. Materials and reagents are varied systematically, so this pair needn't be a known or workable etch. A star marks what is bound to the surface. Each gas is the one written molecule, though some would condense or form dimers, as those of Al and Ga do strongly. Plane-wave PAW DFT on slabs in the DFT code, with no zero-point terms. A learned potential proposed the structures, r²SCAN+rVV10 converged them, and any other method is a single point on those. This sort missed our check against the temperatures at which chlorosilanes begin to exchange Cl for F on fluoride powders, which tests only an order. Over 14 cases, the path's highest point over the free reagent in r²SCAN+rVV10 put 16 of 22 like pairs (73%) in the measured order, where the mark was 75% and chance gives 50%. No other reagent or sort of surface was tested. Si(CH₃)₄, which doesn't react, lay above SiCl₄ on 5 of the 5 fluorides that have both values, where the mark was 5 of 6. No single step's measured barrier was found. RPBE has no dispersion term, so can put a state that dispersion binds, as it does a large adsorbed molecule, far too high. The methods' agreement is therefore also counted without it. A search with twice the effort and another seed led DFT to a highest saddle or a product over 0.1 eV lower in 8 of 28 repeated cases (by up to 1.19 eV), and to another sort of outcome in 3. On bare oxides alone, it found a lower one in 4 of 7. "], "members": [{"member": "AlCl(CH₃)₂", "note": "F* + AlCl(CH₃)₂ → Cl* + AlF(CH₃)₂. The surfaces before and after are each in the lowest form that was found with the ligand on that atom, and not the path's own. Any moves count from a rebuilt surface, 0.24 eV below the prepared one in r²SCAN+rVV10, in which the Hf atom has moved 2.1 Å and has 6 F and 1 O as neighbours. r²SCAN+rVV10 chose those forms, and in RPBE the path's own starting surface is lower, and in RPBE the path's own product is lower. Its own record lists a doubt.", "r²SCAN+rVV10": 0.03, "rev-vdW-DF2": 0.02, "RPBE": 0.1, "HSE06-D3(BJ)": 0.0, "ωB97M-V": 0.02}, {"member": "BCl₃", "note": "F* + BCl₃ → Cl* + BFCl₂. The surfaces before and after are each in the lowest form that was found with the ligand on that atom, and not the path's own. Any moves count from a rebuilt surface, 0.24 eV below the prepared one in r²SCAN+rVV10, in which the Hf atom has moved 2.1 Å and has 6 F and 1 O as neighbours. r²SCAN+rVV10 chose those forms, and in RPBE the path's own starting surface is lower, and in RPBE the path's own product is lower. Its own record lists a doubt.", "r²SCAN+rVV10": -0.36, "rev-vdW-DF2": -0.29, "RPBE": -0.23, "HSE06-D3(BJ)": -0.39, "ωB97M-V": -0.38}, {"member": "HCl", "note": "F* + HCl → Cl* + HF. The surfaces before and after are each in the lowest form that was found with the ligand on that atom, and not the path's own. Any moves count from a rebuilt surface, 0.24 eV below the prepared one in r²SCAN+rVV10, in which the Hf atom has moved 2.1 Å and has 6 F and 1 O as neighbours. r²SCAN+rVV10 chose those forms, and in RPBE the path's own starting surface is lower, and in RPBE the path's own product is lower. Its own record lists a doubt.", "r²SCAN+rVV10": 0.25, "rev-vdW-DF2": 0.26, "RPBE": 0.31, "HSE06-D3(BJ)": 0.15, "ωB97M-V": 0.23}, {"member": "SiCl₂(CH₃)₂", "note": "F* + SiCl₂(CH₃)₂ → Cl* + SiFCl(CH₃)₂. The surfaces before and after are each in the lowest form that was found with the ligand on that atom, and not the path's own. Any moves count from a rebuilt surface, 0.24 eV below the prepared one in r²SCAN+rVV10, in which the Hf atom has moved 2.1 Å and has 6 F and 1 O as neighbours. r²SCAN+rVV10 chose those forms, and in RPBE the path's own starting surface is lower, and in RPBE the path's own product is lower. Its own record lists a doubt.", "r²SCAN+rVV10": -0.23, "rev-vdW-DF2": -0.17, "RPBE": -0.1, "HSE06-D3(BJ)": -0.22, "ωB97M-V": -0.22}, {"member": "SiCl₄", "note": "F* + SiCl₄ → Cl* + SiFCl₃. The surfaces before and after are each in the lowest form that was found with the ligand on that atom, and not the path's own. Any moves count from a rebuilt surface, 0.24 eV below the prepared one in r²SCAN+rVV10, in which the Hf atom has moved 2.1 Å and has 6 F and 1 O as neighbours. r²SCAN+rVV10 chose those forms, and in RPBE the path's own starting surface is lower, and in RPBE the path's own product is lower. Its own record lists a doubt.", "r²SCAN+rVV10": -0.3, "rev-vdW-DF2": -0.22, "RPBE": -0.16, "HSE06-D3(BJ)": -0.29, "ωB97M-V": -0.29}, {"member": "SiHCl(CH₃)₂", "note": "F* + SiHCl(CH₃)₂ → Cl* + SiHF(CH₃)₂. The surfaces before and after are each in the lowest form that was found with the ligand on that atom, and not the path's own. Any moves count from a rebuilt surface, 0.24 eV below the prepared one in r²SCAN+rVV10, in which the Hf atom has moved 2.1 Å and has 6 F and 1 O as neighbours. r²SCAN+rVV10 chose those forms, and in RPBE the path's own starting surface is lower, and in RPBE the path's own product is lower. Its own record lists a doubt.", "r²SCAN+rVV10": -0.15, "rev-vdW-DF2": -0.1, "RPBE": -0.03, "HSE06-D3(BJ)": -0.15, "ωB97M-V": -0.15}], "agreement": {"margin": 0.03, "all methods but RPBE": {"on_each_member's_sign": {"agree": 5, "disagree": 0, "too_close_to_tell": 1}, "on_each_pair's_order": {"agree": 15, "disagree": 0}}, "all methods": {"on_each_member's_sign": {"agree": 4, "disagree": 0, "too_close_to_tell": 2}, "on_each_pair's_order": {"agree": 15, "disagree": 0}}, "rev-vdW-DF2 against r²SCAN+rVV10": {"on_each_member's_sign": {"agree": 5, "disagree": 0, "too_close_to_tell": 1}, "on_each_pair's_order": {"agree": 15, "disagree": 0}, "mean_difference": 0.0433, "mean_absolute_difference_as_percent_of_the_mean_size": 21.2, "mean_absolute_difference_in_changes_between_members_as_percent_of_their_mean_size": 15.5}, "HSE06-D3(BJ) against r²SCAN+rVV10": {"on_each_member's_sign": {"agree": 5, "disagree": 0, "too_close_to_tell": 1}, "on_each_pair's_order": {"agree": 15, "disagree": 0}, "mean_difference": -0.0233, "mean_absolute_difference_as_percent_of_the_mean_size": 13.6, "mean_absolute_difference_in_changes_between_members_as_percent_of_their_mean_size": 17.0}, "ωB97M-V against r²SCAN+rVV10": {"on_each_member's_sign": {"agree": 5, "disagree": 0, "too_close_to_tell": 1}, "on_each_pair's_order": {"agree": 15, "disagree": 0}, "mean_difference": -0.005, "mean_absolute_difference_as_percent_of_the_mean_size": 5.3, "mean_absolute_difference_in_changes_between_members_as_percent_of_their_mean_size": 6.1}, "RPBE against r²SCAN+rVV10": {"on_each_member's_sign": {"agree": 4, "disagree": 0, "too_close_to_tell": 2}, "on_each_pair's_order": {"agree": 15, "disagree": 0}, "mean_difference": 0.108, "mean_absolute_difference_as_percent_of_the_mean_size": 49.2, "mean_absolute_difference_in_changes_between_members_as_percent_of_their_mean_size": 14.3}}}]}